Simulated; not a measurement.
{"formula": "Be2GeSiP4", "space_group": "I-4", "property": "point defect", "of": {"defect": "Si on Ge's site"}, "method": {"name": "DD-RSH-CAM supercell at one k-point, with the atoms held where r²SCAN left them after a search in PBEsol, and corrected for its size", "program": "VASP 6.6.1, with our DFT code for the band gap and the permittivities, and pydefect 0.10.1 for the correction", "known_error": "This sort of defect wasn't checked systematically, but donors' levels deeper than 0.1 eV were 0.4 eV from measured ones on average, and anion vacancies' 0.2 eV."}, "notes": ["Charges from +2 to −2 were calculated, in a supercell of 48 atoms whose images lie 9.6 Å apart. There, at one mean-value k-point, away from Γ, VASP relaxed 15 defect structures with PBEsol, and then, with r²SCAN, the best at each charge that the defect held. A relaxation stops, often at its first step in the second functional, once it is predicted to gain under 4 meV more in the first or 8 meV in the second, and that gain is counted. One that runs out of steps may have up to 50 meV left. The size correction (after Kumagai and Oba) uses a static permittivity of 10.2 to 10.6 by axis.", "An electron that might trap itself beside it wasn't sought. Only the nearest neighbours are listed, so longer bonds may be left out."], "structure": {"cell": {"a": 5.152, "c": 10.293}, "sites": [["Be", "2a", 0, 0, 0], ["Be", "2c", 0, 0.5, 0.25], ["Ge", "2b", 0, 0, 0.5], ["Si", "2d", 0, 0.5, 0.75], ["P", "8g", 0.2306, 0.2437, 0.1274]], "relaxed_in": "r²SCAN", "starting_structure": "a calculated one from the Open Quantum Materials Database"}, "values": {"host_band_gap_eV": 1.67, "stable_charges": [0], "transition_levels": []}, "ground_state": {"method": "r²SCAN", "program": "our DFT code", "energy_above_hull_meV_per_atom": 0, "magnetic_order": "none"}, "notes_on_the_results": {"notes": ["VASP then ran DD-RSH-CAM on one of the defect's structures and on the perfect cell, with the atoms held. Those are the states that were stable in r²SCAN or might become so, and the hybrid hasn't tested any other charge. The valence-band top is the perfect cell's highest level, moved by r²SCAN's step from its k-point to the true top, and the gap of 1.7 eV is DD-RSH-CAM's by our DFT code. DD-RSH-CAM's share of exact exchange falls from 100% at short range to 11% at long range, which is the inverse of the crystal's electronic permittivity, and is half way between at 0.4 Å.", "The defect is neutral at every Fermi level, with no level found in the gap. No positive state was found to be stable in the gap. No negative state was found to be stable in the gap.", "Counting from the valence-band top, the study from r²SCAN's energies, in HSE06's gap of 1.6 eV, has no level in the gap.", "At a charge of 0, it has 4 P at 2.25 Å, where Ge had 4 P at 2.32 Å.", "The remaining notes are on the crystal's structure and ground state.", "At its size, the gap in r²SCAN is typically 20 to 40% too narrow, by our tests, and can be under half the real one."]}, "run_times": {"this_property": ["Our DFT code, r²SCAN DFPT permittivity and Born charges with their ground state (8 atoms, 128 k-points, 432-point k-mesh for the density and further k-points of its own for the field's response): 26 s on 16 vCPUs (AMD EPYC).", "Our DFT code, RPA@r²SCAN dielectric matrix at one q-point with its ground state (8 atoms, 9 k-points, 1,226 empty bands, 150 eV screening cutoff): 25 s on 16 vCPUs (AMD EPYC).", "Our DFT code, DD-RSH-CAM single point (8 atoms, 128 k-points): 47 s on 16 vCPUs (AMD EPYC).", "Our DFT code, DD-RSH-CAM's screened stand-in single point with band energies (8 atoms, 128 k-points, bands at 2 k-points): 51 s on 16 vCPUs (AMD EPYC).", "Our DFT code, r²SCAN single point (8 atoms, 75 k-points): 7 s on 4 vCPUs (AMD EPYC).", "Our DFT code, HSE06 single point with band energies (8 atoms, 128 k-points, bands at 2 k-points): 36 s on 16 vCPUs (AMD EPYC).", "Our DFT code, r²SCAN single point with band energies (8 atoms, 128 k-points, bands at 4 k-points): 7 s on 4 vCPUs (AMD EPYC).", "Our DFT code, r²SCAN DFPT Γ-point phonons, permittivity and Born charges with their ground state (8 atoms, 128 k-points, 432-point k-mesh for the density and further k-points of its own for the field's response): 24 s on 16 vCPUs (AMD EPYC).", "pydefect, finite-size charge corrections, 12 runs: 2 to 3 s each on 4 vCPUs (AMD EPYC), summing to 28 s.", "Its runs, timed or not, include those on the perfect crystal, and the semilocal search for the defect's structures."]}}